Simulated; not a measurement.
{"formula": "Ba2SeS", "space_group": "Pmmn", "property": "refractive index and optical absorption", "method": {"name": "r²SCAN+rVV10 by independent particles, moved to HSE06's gap, without excitons, local fields, phonons or spin–orbit coupling", "program": "dft", "known_error": "In our tests on 54 crystals with direct gaps over 1.2 eV, it missed the refractive index measured below the gap by 3% on average, while Abbe numbers were about a quarter too high, and absorption near the edge was often only half the measured."}, "notes": ["The onsets share the error of HSE06's gap. In our tests on 150 semiconductors to which it gave 1 to 4 eV, HSE06 missed the measured gap by 0.3 eV on average, and was up to about 1 eV too narrow in ionic ones.", "The remaining notes are on the crystal's structure and ground state.", "The gap in r²SCAN+rVV10 is typically 20 to 30% too narrow, by our tests."], "caution": "Some of these results are doubtful; see the notes after them.", "structure": {"origin_choice": 2, "cell": {"a": 4.592, "b": 6.507, "c": 9.196}, "sites": [["Ba", "2a", 0.25, 0.25, 0.1181], ["Ba", "2a", 0.25, 0.25, 0.632], ["Se", "2b", 0.25, 0.75, 0.6264], ["S", "2b", 0.25, 0.75, 0.1232]], "relaxed_in": "r²SCAN+rVV10", "starting_structure": "a calculated one from the Open Quantum Materials Database"}, "values": {"refractive_index_at_long_wavelengths": 2.15, "electronic_permittivity": 4.62, "refractive_index_at_589_nm": 2.26, "birefringence_at_long_wavelengths": 0.001, "birefringence_at_589_nm": 0.001, "abbe_number": 12, "onset_of_direct_absorption_at_1_per_μm_eV": 3.06, "onset_above_band_gap_eV": 0.17, "onset_of_direct_absorption_at_10_per_μm_eV": 3.36, "direct_absorption_at_589_nm_per_μm": 0, "efficiency_of_an_ideal_solar_cell_0.5_μm_thick_by_direct_absorption_percent": 3.7}, "ground_state": {"method": "r²SCAN+rVV10", "program": "dft", "energy_above_hull_meV_per_atom": 5, "magnetic_order": "none"}, "notes_on_the_results": {"notes": ["Every transition is moved up by 0.54 eV, which makes the least direct gap 2.90 eV, as in HSE06. That is also its band gap, to within 0.02 eV.", "The transition across r²SCAN+rVV10's least direct gap, at Γ, is forbidden or nearly so: its Kane energy 2|p|²/m is under 0.01 eV. The first transition at that point whose mean Kane energy is 1 eV or more lies 0.19 eV higher.", "The polarisations' onsets lie close together: their spread, from where one reaches 1 per μm to where all do, is 0.04 eV.", "Up to 10 eV, the mean ε₂, smoothed by 0.1 eV, has peaks of 7.2 at 6.7 eV and 7.4 at 7.6 eV.", "Sunlight (AM1.5G) offers 2.5 mA/cm² above the band gap of 2.89 eV, of which a film 500 nm thick on a mirror, with no reflection at its front, absorbs 1.6. With only the radiative loss of a perfect absorber with that gap, a film's efficiency would be 3.7%.", "Spin–orbit coupling, which is left out, narrows the band gap by 0.10 eV, and may move the onsets by as much."]}, "run_times": {"this_property": ["HSE06 single point with band energies (8 atoms, 32 k-points, bands at 1 k-point): 19 s on 16 vCPUs (AMD EPYC).", "r²SCAN+rVV10 single point with independent-particle optics, 2 runs (8 atoms, 72 k-points): 20 s (1 k-point for the optics, 37 empty bands) and 7.3 min (68 empty bands, k·p interpolation between the k-points) on 4 vCPUs (AMD EPYC).", "Together these used 36 vCPU-minutes."]}}